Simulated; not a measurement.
{"formula": "CdPuF5", "space_group": "C2/c", "property": "effective masses", "method": {"name": "r²SCAN without spin–orbit coupling or phonons, as the bare bands' conductivity masses, averaged over each edge's carriers at 300 K", "program": "The DFT code and BoltzTraP2 26.3.1"}, "notes": ["A carrier's mass is the harmonic mean over directions.", "The distance to the next band is the least at one k-point, among the states within 0.1 eV of the edge.", "A density-of-states mass is that of one band with both spins which would hold as many carriers.", "The moments are held in their order, which a real crystal may have lost at 300 K. Another order, even of nearly the same energy, can halve or double a heavy mass.", "Values are capped at 50 mₑ. A heavier mass is only rough, and the interpolation's noise can make it far too light.", "In reality an actinide's 5f bands are much changed by spin–orbit coupling and by correlation, which are left out, so the figures for any edge that is made of them are only a rough guide.", "Coordinates of k are in the reciprocal axes of the conventional cell.", "The remaining notes are on the crystal's structure and ground state.", "A partly filled 5f shell has several states in r²SCAN, and a calculation can end in one that is up to 0.1 eV per atom above the lowest, with another gap and another ranking of the magnetic orders.", "r²SCAN puts the filled 5f levels of plutonium too high and the empty ones too low, so the real gap may be much wider than r²SCAN's, as it was by 1.5 to 2 eV in our tests of three dioxides.", "With spin–orbit coupling a gap in r²SCAN is usually too narrow, so it needn't be nearer the real one than the gap without.", "r²SCAN can choose the wrong magnetic order, or give one to a crystal that really has none."], "caution": "Some of these results are doubtful; see the notes after them.", "structure": {"cell": {"a": 9.637, "b": 7.137, "c": 8.069, "beta": 114.35}, "sites": [["Cd", "4a", 0, 0, 0], ["Pu", "4e", 0, 0.4563, 0.25], ["F", "4e", 0, 0.1231, 0.25], ["F", "8f", 0.0083, 0.319, 0.9701], ["F", "8f", 0.2467, 0.0239, 0.6296]], "relaxed_in": "r²SCAN", "starting_structure": "a calculated one from the Alexandria database"}, "values": {"electron_mass_mₑ": 22, "electron_masses_by_direction_mₑ": {"along c": 7.7, "along b": "over 50", "normal to the bc plane": "over 50"}, "electron_density_of_states_mass_mₑ": 14, "effective_density_of_conduction_states_at_300_K_per_cm3": 1.3e+21, "conduction_bottom_at": "zone-boundary point k = (0.5, 0.5, 0)", "distance_to_the_next_conduction_band_of_its_spin_eV": 0.0, "distance_to_the_conduction_bottom_of_the_other_spin_eV": 0.25, "hole_mass_mₑ": "over 50", "hole_masses_by_direction_mₑ": {"along c": 36, "along b": "over 50", "normal to the bc plane": "over 50"}, "hole_density_of_states_mass_mₑ": 28, "effective_density_of_valence_states_at_300_K_per_cm3": 3.7e+21, "valence_top_at": "Γ", "distance_to_the_next_valence_band_of_its_spin_eV": 0.0, "distance_to_the_valence_top_of_the_other_spin_eV": "over 3"}, "ground_state": {"method": "r²SCAN", "program": "dft", "energy_above_hull_meV_per_atom": 125, "magnetic_order": "ferromagnetic", "kind_of_order_is_decided_in_this_method": false}, "notes_on_the_results": {"notes": ["Electrons, whose edge lies at the zone-boundary point k = (0.5, 0.5, 0): 7.70 mₑ along c, 130 along b and 1900 normal to the bc plane, with a harmonic mean of 21.7. Their density-of-states mass, that of one band with both spins which would hold as many carriers as all their valleys do, is 13.9 mₑ. At the edge's own wavevector, the next band of its spin lies 0.11 eV higher. Among the states within 0.1 eV of the edge, that vertical distance falls to zero. The other spin's edge lies about 0.25 eV higher.", "The valence band comes within 0.02 eV of its top at the zone-boundary point k = (0.5, 0.5, 0) too.", "Holes, whose edge lies at Γ: 36.3 mₑ along c, 7700 along b and over 7900 normal to the bc plane, with a harmonic mean of 110. Their band comes within 0.02 eV of that edge at the zone-boundary point k = (0.5, 0.5, 0), where the gap counts as direct. Their density-of-states mass, that of one band with both spins which would hold as many carriers as all their valleys do, is 27.8 mₑ. At the edge's own wavevector, the next band of its spin lies 0.05 eV lower. Among the states within 0.1 eV of the edge, that vertical distance falls to zero. The other spin's edge lies about 3.93 eV lower.", "HSE06 puts the conduction bottom at Γ, so the electrons' masses may differ from these.", "The gap of these bands, 1.14 eV, is well under HSE06's, 3.12, so their edges may be other states than the real ones, or have other shapes.", "The interpolation failed our checks on a uniform k-mesh of 245 points, so these masses are from one of 576, with any finer points near the band edges.", "The remaining notes are on the crystal's structure and ground state.", "The ground state's moments on plutonium are the spins alone, without the orbital moments that spin–orbit coupling brings. The real moments on plutonium, and their order, may be quite different, or they may vanish.", "The magnetic order is undecided, since the lowest states are too close to rank with confidence.", "The gap depends on the order: in r²SCAN and on the same k-points, another state, with opposed spins and no net moment, has a gap that is 0.08 eV wider."], "on_the_method": {"known_error": "We have no test on magnets or on bands as narrow as its electrons' and holes', whose masses depend strongly on the functional, and whose real carriers often hop as small polarons."}}, "run_times": {"this_property": ["r²SCAN single point with band energies, 12 runs (14 atoms, 144 k-points, spin-polarised): from 27 s (bands at 152 k-points) to 2.5 min (bands at 320 k-points) on 16 vCPUs, summing to 14 min.", "BoltzTraP2, band interpolation and Boltzmann transport, 2 runs (14 atoms, 14 bands): 9 s (236 irreducible k-points) and 21 s (1,142 irreducible k-points) on 4 vCPUs (Intel Xeon).", "Together these used 3.9 vCPU-hours."]}}